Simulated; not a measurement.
{"formula": "Ga2S3", "space_group": "Cc", "property": "band gap under pressure", "method": {"name": "r²SCAN, from cells of slightly less and more volume with the shape and atoms relaxed, at 0 K", "program": "dft", "known_error": "In our tests of r²SCAN on nine mostly stiff crystals without moments, the gap's dE/d ln V was on average 1.0 eV from the measured one and its dE/dP 7 meV per GPa, though a soft crystal's error per GPa can be many times that."}, "notes": ["The remaining notes are on the crystal's structure and ground state.", "The gap in r²SCAN is typically 20 to 30% too narrow, by our tests."], "values": {"gap_slope_with_pressure_meV_per_GPa": 58.2, "gap_slope_with_log_volume_eV": -2.11, "least_direct_gap_slope_with_log_volume_eV": -2.11, "hydrostatic_bulk_modulus_GPa": 36.3}, "measured": ["The measured bulk modulus is 47 ± 5 GPa, at room temperature, by x-ray diffraction under pressure, on a powder (Gallego-Parra et al., Physical Chemistry Chemical Physics, 2021).", "Crystals usually soften as they warm, so a modulus that is measured at room temperature tends to lie below the true one at 0 K.", "Measured: bulk modulus 49 GPa (powder, high-pressure X-ray diffraction data of Lai et al.)."], "structure": {"cell": {"a": 11.254, "b": 6.458, "c": 7.059, "beta": 121.07}, "sites": [["Ga", "4a", 0, 0.0664, 0], ["Ga", "4a", 0.1591, 0.4023, 0.4903], ["S", "4a", 0.0303, 0.4128, 0.1076], ["S", "4a", 0.2021, 0.0893, 0.6343], ["S", "4a", 0.3631, 0.413, 0.117]], "relaxed_in": "r²SCAN", "starting_structure": "a measured one from the Crystallography Open Database"}, "ground_state": {"method": "r²SCAN", "program": "dft", "energy_above_hull_meV_per_atom": 0, "band_gap_eV": 2.33, "magnetic_order": "none"}, "notes_on_the_results": {"notes": ["With 2% less and more volume (steps of 0.02 in ln V), and the shape and atoms relaxed, the pressure changes by +0.77 and −0.68 GPa, which is a bulk modulus of 36.3 GPa. Each 1% of volume changes a by 0.45%, b by 0.36% and c by 0.20%, and the angles too.", "The r²SCAN gap changes by +42 meV when squeezed and by −42 meV when stretched, so dE/d ln V is −2.11 eV and dE/dP is 58.2 meV per GPa.", "The gap stays direct, so the least direct gap has nearly the same slope."]}, "run_times": {"this_property": ["r²SCAN relaxation in a fixed cell, 7 runs (10 atoms, 180 k-points): from 9 s (2 steps) to 55 s (5 steps) on 16 vCPUs (AMD EPYC), summing to 3.2 min.", "r²SCAN single point with band energies, 3 runs (10 atoms, 48 k-points, bands at 59 k-points): 13 s each on 4 vCPUs (AMD EPYC), summing to 39 s.", "Together these used 54 vCPU-minutes."]}}